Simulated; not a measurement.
{"formula": "YCo3", "space_group": "R-3m", "property": "band gap", "method": {"name": "HSE06, without phonons or spin–orbit coupling", "program": "dft", "known_error": "In our tests HSE06 closed several narrow gaps, of up to 0.3 eV, and an optical one of 0.75 eV. A zero can also be false where the real crystal has a lower symmetry."}, "notes": ["The remaining notes are on the crystal's structure and ground state.", "A crystal with this formula and space group has been made, but this one began from another, predicted structure, and needn't have the same arrangement of atoms.", "r²SCAN puts the magnetic metals Cr, Fe and Co too low in energy beside many of their compounds, so one that has been made can seem unstable, most of all where that element is among its competing phases.", "r²SCAN can give a metal moments that are too large, or that the real one lacks, and can choose the wrong order."], "structure": {"cell": {"a": 4.008, "c": 14.387}, "sites": [["Y", "3a", 0, 0, 0], ["Co", "3b", 0, 0, 0.5], ["Co", "6c", 0, 0, 0.1912]], "relaxed_in": "r²SCAN", "starting_structure": "a calculated one from the Alexandria database"}, "values": {"band_gap_eV": 0.0}, "ground_state": {"method": "r²SCAN", "program": "dft", "energy_above_hull_meV_per_atom": 53, "band_gap_eV": 0.0, "magnetic_order": "antiferromagnetic"}, "notes_on_the_results": {"notes": ["HSE06's result is from a start with a U on the d or f orbitals (but none in the result), which ends 1 meV per atom below the usual start, with no atom moved.", "The remaining notes are on the crystal's structure and ground state.", "Another structure of this formula, a measured one (COD 1539690) in space group R-3m too but with its atoms arranged differently, lies 11 meV per atom below the crystal."]}, "run_times": {"this_property": ["HSE06 single point with band energies, 2 runs (8 atoms, 121 k-points, bands at 13 k-points, spin-polarised): 33 s to 2.0 min each on 16 vCPUs.", "HSE06 single point (8 atoms, 121 k-points, spin-polarised): 23 s on 16 vCPUs (AMD EPYC).", "Together these used 47 vCPU-minutes."]}}